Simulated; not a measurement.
{"formula": "YAsO4", "space_group": "I4_1/amd", "property": "point defect", "of": {"defect": "interstitial H"}, "method": {"name": "HSE06 supercell at one k-point, with the atoms held where r²SCAN left them after a search in PBEsol, and corrected for its size", "program": "VASP 6.6.1, with our DFT code for the band gap and the permittivities, and pydefect 0.10.1 for the correction"}, "notes": ["Charges from +1 to −1 were calculated, in a supercell of 48 atoms whose images lie 9.5 Å apart. There, at one mean-value k-point, away from Γ, VASP relaxed ten defect structures with PBEsol, and then, with r²SCAN, the best at each charge that the defect held. A relaxation stops, often at its first step in the second functional, once it is predicted to gain under 4 meV more in the first or 8 meV in the second, and that gain is counted. One that runs out of steps may have up to 50 meV left. The size correction (after Kumagai and Oba) uses a static permittivity of 8.9 to 10.2 by axis.", "Only its likeliest places were calculated, so a lower one may have been missed. Only the nearest neighbours are listed, so longer bonds may be left out.", "The remaining notes are on the crystal's structure and ground state.", "The gap in r²SCAN is typically 20 to 30% too narrow, by our tests."], "caution": "Some of these results are doubtful; see the notes after them.", "values": {"host_band_gap_eV": 6.11, "stable_charges": [1, -1], "transition_levels": [{"charges": "+1/-1", "above_valence_band_eV": 4.18, "below_conduction_band_eV": 1.93}]}, "structure": {"origin_choice": 2, "cell": {"a": 7.067, "c": 6.297}, "sites": [["Y", "4a", 0, 0.75, 0.125], ["As", "4b", 0, 0.25, 0.375], ["O", "16h", 0, 0.0686, 0.2008]], "relaxed_in": "r²SCAN", "starting_structure": "a calculated one from the Materials Project"}, "ground_state": {"method": "r²SCAN", "program": "our DFT code", "energy_above_hull_meV_per_atom": 0, "magnetic_order": "none"}, "notes_on_the_results": {"notes": ["VASP then ran HSE06 on four of the defect's structures and on the perfect cell, with the atoms held. Those are the states that were stable in r²SCAN or might become so, and the hybrid hasn't tested any other charge. The valence-band top is the perfect cell's highest level, moved by r²SCAN's step from its k-point to the true top, and the gap of 6.1 eV is HSE06's by our DFT code.", "As the Fermi level rises through the gap, the defect's charge goes from +1 to −1. (+1/−1) lies 4.18 eV above the valence-band top and 1.93 eV below the conduction-band bottom. It takes more than one electron at once (negative U), and there the charge 0 lies 0.24 eV higher.", "Counting from the valence-band top, the study from r²SCAN's energies, in the same gap, has (+1/−1) at 4.11 eV.", "At a charge of +1, it has 1 O at 1.04 Å. At a charge of −1, it has 1 O at 0.98 Å, and one O atom has moved 0.9 Å towards it.", "In r²SCAN the lowest state at a charge of −1 came from the proton's own structure, and lies 0.72 eV below the best from the other starting structures. From +1 to that state the H stays bonded to O, and one As–O bond lengthens from 1.79 to 2.37 Å.", "HSE06 often makes so wide a gap too narrow, by a few tenths of an eV or, in the widest, by over 2 eV, so levels may lie further from one edge or both than is given, and one just inside the true gap may be missed."], "on_the_method": {"known_error": "This sort of defect wasn't checked systematically, but donors' levels deeper than 0.1 eV were 0.3 eV from measured ones on average, and anion vacancies' 0.5 eV."}}, "run_times": {"this_property": ["Our DFT code, r²SCAN single point (12 atoms, 4×4×4 k-mesh): 3 s on 4 vCPUs (Intel Xeon 6975P-C).", "Our DFT code, HSE06 single point with band energies (12 atoms, 32 k-points, bands at 2 k-points): 23 s on 16 vCPUs (AMD EPYC).", "Our DFT code, r²SCAN single point with band energies (12 atoms, 5×5×5 k-mesh, bands at 4 k-points): 7 s on 4 vCPUs (AMD EPYC).", "Our DFT code, r²SCAN DFPT Γ-point phonons, permittivity and Born charges with their ground state (12 atoms, 4×4×4 k-mesh, further k-points of its own for the field's response): 17 s on 16 vCPUs (AMD EPYC).", "pydefect, finite-size charge corrections, 14 runs: 2 to 3 s each on 4 vCPUs (AMD EPYC), summing to 34 s.", "Its runs, timed or not, include those on the perfect crystal, and the semilocal search for the defect's structures."]}}